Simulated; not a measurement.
{"subject": "A step of wet etching: the Si–H bond of Si(SiH₃)F₂–H, attacked in water by H₂O₂ with F⁻, as an oxidant, with 3 further water molecules", "context": "The cluster is a free molecule that stands for one site of silicon, with no lattice to hold it. The etchant is met in buffered HF with H₂O₂. Clusters and etchants are crossed systematically, so this needn't be a workable etch, and one step's rate isn't a film's etch rate.", "cluster_smiles": "F[Si:1](F)([SiH3])[H:2]", "etchant_smiles": "[OH:3][OH:4].[F-]", "numbered_atoms": "1 is the centre, 2 leaves it, and 3 or an atom like it attacks, and parts from 4. Protons on N, O, S and halogens are free to move, so the names are of the starting forms.", "total_charge": -1, "method": {"search": "A learned potential (OrbMol-v2), with a correction for the solvent that we fitted to DFT, searched at random for the complexes, intermediates and saddles, with protons passing directly or by way of the other molecules. It kept only paths on which the named etchant breaks the named bond, though a water may bind the centre too, and which leave the cluster's other bonds whole. So an attack by another of the molecules, on another bond or on a capping group may be faster. Most of that search ran on a quicker network that we taught to copy the potential, which then refined the lowest. All structures are closed shells, so no path by way of radicals, or of the solid's own electrons and holes, was searched.", "structures_and_vibrations": "B3LYP-D4 in PySCF, in a C-PCM continuum of water with SMD's radii (but at least 2 Å for metals), then converged the lowest candidates, followed each saddle downhill to both its ends by relaxations in short steps, and gave the vibrations, by differences of its forces. Its basis is def2-SVP on H to F, and def2-TZVP on heavier atoms without the main groups' f functions, with diffuse functions on N, chalcogens and halogens. Every structure, vibration and energy here is from DFT or beyond. ", "energies": "Final energies are single points by PySCF, in the def2-TZVPD basis with density fitting, in SMD's continuum of water at 25 °C, with SMD18's radii for Br and I and at least 2 Å for each metal. Elements past Kr have def2's scalar-relativistic core potentials, and there is no other relativity, no spin–orbit coupling and no counterpoise correction. The second continuum is C-PCM, with 1.2 times the van der Waals radii (1.32 Å for H, and at least 2.4 Å for metals) and no surface tensions. The values in a vacuum are on the same structures. There most ions with two or more negative charges don't bind their last electrons, which only the basis holds in. CCSD(T) is a composite estimate of its basis limit in a vacuum, with ωB97M-V's solvation energy added: Hartree–Fock in quadruple zeta, MP2's correlation extrapolated from triple and quadruple zeta (both by PySCF), and Psi4's DLPNO-CCSD(T) less its local MP2 in triple zeta, with its normal cut-offs, but for a tight one on pairs and looser ones on triples. The bases are jun-cc-pV(n+d)Z for H, B to F and Al to Cl, cc-pwCVnZ for the d block, and aug-cc-pwCVnZ less its highest diffuse shell for the heavier p block, with core potentials from Cu on. The d block's outer cores and the heavier p block's d shells are correlated, and other cores are frozen. On 14 small reactions of ours, the local approximation was 0.014 eV (0.6% of their mean size) from canonical CCSD(T) on average, and at most 0.04 eV (3%), and bound every complex a little too weakly.", "charges_and_bond_orders": "Charges, Wiberg's bond orders (both in intrinsic atomic orbitals) and frontier levels are ωB97M-V's in SMD. Atoms are numbered by their lines in that point's own structure, and angles are in degrees.", "free_energies": "A free energy adds to each method's energy the zero-point and thermal terms of a rigid rotor and harmonic oscillator, with Grimme's free-rotor entropy for soft modes, at 1 mol/L. Each state is the lowest arrangement that was found for it, with no symmetry number or entropy of conformers, so values are for one bond. Changes of conformer and of hydrogen bonds, the moves of protons away from an intermediate's centre or within the reactants' and products' complexes, and a metal's uptake of water are all taken to be fast.", "barriers_and_rates": "The barrier is the largest rise in free energy along the path, from the separate reactants, their complex, or any intermediate that is reached before that rise's top. B3LYP-D4, with estimated thermal terms, judges which minima off the path are so reached. But where such a minimum seemed deep enough to raise the barrier, and its way in lay within about 30 kJ/mol of that top, ωB97M-V at 25 °C settles it for all methods. Every method's barrier is along the path that is lowest by ωB97M-V, which needn't be its own lowest. Rates are Eyring's, with no tunnelling or recrossing. The continuum is that of pure water at 25 °C at every temperature, which is a rough stand-in for a hot or concentrated bath, and its own entropy is counted in the energy. Bringing molecules together costs a gas's entropy here, so a barrier from the separate reactants probably grows too fast with temperature, by roughly 15 kJ/mol in 100 K, and these rates give no reliable activation energy."}, "known_errors": "These calculations missed their check against measurements, in every method. On 31 measured rates of molecules in water, ωB97M-V's barriers are 13 kJ/mol (17%) off on average, which is over a hundredfold in rate. It orders 49 of 53 clearly different pairs of molecules' rates rightly, but its differences are about as far off as the measured ones are large. Against 19 etch rates of Si, Ge and their compounds, each taken as one site's barrier, it's 27 kJ/mol (30%) off, and orders only 16 of 21 clear pairs rightly, so it doesn't predict selectivities. Its 22 activation energies are 30 kJ/mol (51%) too low on average. No molecule tested an oxidation, fluoride's attack on Si, or any bond of Si or Ge but Si–O, and nothing tested HfO₂, ZrO₂, a low-k film or any III–V compound but AlN. For Si–Si and Si–H bonds, ωB97M-V's barriers are 4 kJ/mol (5%) off on average against five etch rates of silicon, in baths with no oxidant. In our oxidations by peroxides, ωB97M-V is on average 14 kJ/mol (about 12% of the barrier) above CCSD(T) at 100 highest saddles whose O–O is over 1.7 Å, by up to 49, but on average level with it at 292 shorter ones. So a barrier with a long O–O is probably too high, and its choice between two mechanisms with unlike O–O lengths is unreliable. The products' complex is the lowest oxidised form that was found, which may lie further steps beyond the last saddle. In our own tests, three new searches in place of the one, with an earlier and less thorough way of following them up, moved 102 barriers by 4 kJ/mol (6%) on average, 13 of them by over 10, and by at most 26. Converging and vibrating the structures again in a triple-zeta basis on every atom moved 21 smaller cases' barriers by 1.2 kJ/mol (1.4%) on average, and by at most 4. The forces leave out the grid's response. Adding it, on a finer grid, moved 34 structures' free energies by 0.3 kJ/mol on average (0.4% of a typical barrier), and by at most 3.", "separate_reactants": {"about": "The zero of every level is the cluster alone at 1 mol/L, and the etchant together with its waters at 1 mol/L, each in the continuum. That leaves out the coming together of F⁻ and H₂O₂ from a dilute bath, whose free energy is −6 kJ/mol by ωB97M-V at 1 mol/L, from three waters round each. The etchant's waters are arranged as in a further search, for forms with fewer hydrogen bonds, whose softer vibrations lower the free energy. ", "cluster": {"centre": "Si2", "centre's_charge": 1.35, "centre's_neighbours": [{"atoms": "Si2–H5", "group": "H, which leaves", "length_ang": 1.476, "bond_order": 0.89, "charge": -0.18}, {"atoms": "Si2–F1", "group": "F", "length_ang": 1.621, "bond_order": 0.63, "charge": -0.59, "hydrogen_bonds_accepted": 0, "angle_from_the_leaving_atom": 107}, {"atoms": "Si2–F3", "group": "F", "length_ang": 1.621, "bond_order": 0.63, "charge": -0.59, "hydrogen_bonds_accepted": 0, "angle_from_the_leaving_atom": 107}, {"atoms": "Si2–Si4", "group": "SiH₃", "length_ang": 2.346, "bond_order": 0.95, "charge": 0.35, "angle_from_the_leaving_atom": 119}], "highest_filled_eV": -10.514, "lowest_empty_eV": 1.002}, "etchant_with_its_waters": {"molecules": "H₂O₂ + F⁻ + 3 H₂O", "highest_filled_eV": -10.671, "imaginary_modes_counted_as_real_per_cm": ["10i"]}}, "mechanism": "oxidation in several steps", "lowest_path_found": [{"point": "the reactants' complex", "molecules": "Si₂H₄F₂ + H₂O₂ + F⁻ + 3 H₂O", "free_energy_at_25_C_kJ_per_mol": {"ωB97M-V": 31.5, "PBE0-D3(BJ)": 36.2, "r²SCAN-D4": 28.0, "LC-ωPBE-D3(BJ)": 38.5, "CCSD(T)": 41.3, "ωB97M-V in C-PCM": 24.0}, "energy_without_thermal_terms_by_ωB97M-V_kJ_per_mol": -48.2, "centre": "Si2", "centre's_charge": 1.31, "centre's_neighbours": [{"atoms": "Si2–H5", "group": "H, which leaves", "length_ang": 1.464, "bond_order": 0.88, "charge": -0.18}, {"atoms": "Si2–F1", "group": "F", "length_ang": 1.636, "bond_order": 0.6, "charge": -0.6, "hydrogen_bonds_accepted": 0, "angle_from_the_leaving_atom": 106}, {"atoms": "Si2–F3", "group": "F", "length_ang": 1.641, "bond_order": 0.59, "charge": -0.6, "hydrogen_bonds_accepted": 0, "angle_from_the_leaving_atom": 104}, {"atoms": "Si2–Si4", "group": "SiH₃", "length_ang": 2.333, "bond_order": 0.95, "charge": 0.35, "angle_from_the_leaving_atom": 128}]}, {"point": "saddle 1", "what": "Between the two ends of its descents, Si2–O6 forms and H15 moves from O6 to F8.", "unstable_mode_per_cm": "61i", "that_mode_mostly_changes": ["Si2–O6"], "free_energy_at_25_C_kJ_per_mol": {"ωB97M-V": 41.0, "PBE0-D3(BJ)": 41.5, "r²SCAN-D4": 36.0, "LC-ωPBE-D3(BJ)": 44.8, "CCSD(T)": 48.3, "ωB97M-V in C-PCM": 40.0}, "energy_without_thermal_terms_by_ωB97M-V_kJ_per_mol": -27.5, "centre": "Si2", "centre's_charge": 1.31, "centre's_neighbours": [{"atoms": "Si2–H5", "group": "H, which leaves", "length_ang": 1.472, "bond_order": 0.87, "charge": -0.19}, {"atoms": "Si2–F1", "group": "F", "length_ang": 1.63, "bond_order": 0.61, "charge": -0.59, "hydrogen_bonds_accepted": 0, "angle_from_the_leaving_atom": 114}, {"atoms": "Si2–F3", "group": "F", "length_ang": 1.662, "bond_order": 0.55, "charge": -0.62, "hydrogen_bonds_accepted": 0, "angle_from_the_leaving_atom": 99}, {"atoms": "Si2–Si4", "group": "SiH₃", "length_ang": 2.342, "bond_order": 0.94, "charge": 0.33, "angle_from_the_leaving_atom": 125}, {"atoms": "Si2–O6", "group": "OH(O)", "length_ang": 2.26, "bond_order": 0.22, "charge": -0.4, "hydrogen_bonds_accepted": 1, "angle_from_the_leaving_atom": 75}], "other_changing_bonds": [{"atoms": "O6–H15", "length_ang": 1.08, "bond_order": 0.57}, {"atoms": "F8–H15", "length_ang": 1.313, "bond_order": 0.27}]}, {"point": "intermediate 1", "what": "an adduct", "molecules": "Si₂H₅O₂F₂⁻ + HF + 3 H₂O", "free_energy_at_25_C_kJ_per_mol": {"ωB97M-V": 19.9, "PBE0-D3(BJ)": 18.0, "r²SCAN-D4": 9.5, "LC-ωPBE-D3(BJ)": 25.5, "CCSD(T)": 28.8, "ωB97M-V in C-PCM": 11.6}, "energy_without_thermal_terms_by_ωB97M-V_kJ_per_mol": -52.0, "centre": "Si2", "centre's_charge": 1.31, "centre's_neighbours": [{"atoms": "Si2–H5", "group": "H, which leaves", "length_ang": 1.49, "bond_order": 0.83, "charge": -0.22}, {"atoms": "Si2–F1", "group": "F", "length_ang": 1.673, "bond_order": 0.55, "charge": -0.6, "hydrogen_bonds_accepted": 1, "angle_from_the_leaving_atom": 116}, {"atoms": "Si2–F3", "group": "F", "length_ang": 1.73, "bond_order": 0.47, "charge": -0.67, "hydrogen_bonds_accepted": 0, "angle_from_the_leaving_atom": 91}, {"atoms": "Si2–Si4", "group": "SiH₃", "length_ang": 2.36, "bond_order": 0.91, "charge": 0.29, "angle_from_the_leaving_atom": 130}, {"atoms": "Si2–O7", "group": "O(O)", "length_ang": 1.82, "bond_order": 0.51, "charge": -0.54, "hydrogen_bonds_accepted": 1, "angle_from_the_leaving_atom": 83}]}, {"point": "saddle 2", "what": "Between the two ends of its descents, Si2–F8 forms, H5–O6 forms, Si2–H5 breaks, O6–O7 breaks and H16 moves from F8 to O7.", "unstable_mode_per_cm": "717i", "that_mode_mostly_changes": ["H5–O6", "O7–H16", "F8–H16", "O6–O7"], "free_energy_at_25_C_kJ_per_mol": {"ωB97M-V": 80.2, "PBE0-D3(BJ)": 58.7, "r²SCAN-D4": 18.9, "LC-ωPBE-D3(BJ)": 102.2, "CCSD(T)": 74.0, "ωB97M-V in C-PCM": 71.0}, "energy_without_thermal_terms_by_ωB97M-V_kJ_per_mol": 13.0, "centre": "Si2", "centre's_charge": 1.43, "centre's_neighbours": [{"atoms": "Si2–H5", "group": "H, which leaves", "length_ang": 1.59, "bond_order": 0.54, "charge": -0.18}, {"atoms": "Si2–F1", "group": "F", "length_ang": 1.651, "bond_order": 0.57, "charge": -0.61, "hydrogen_bonds_accepted": 0, "angle_from_the_leaving_atom": 92}, {"atoms": "Si2–F3", "group": "F", "length_ang": 1.667, "bond_order": 0.53, "charge": -0.62, "hydrogen_bonds_accepted": 0, "angle_from_the_leaving_atom": 162}, {"atoms": "Si2–Si4", "group": "SiH₃", "length_ang": 2.35, "bond_order": 0.89, "charge": 0.28, "angle_from_the_leaving_atom": 94}, {"atoms": "Si2–O6", "group": "O(O)", "length_ang": 1.694, "bond_order": 0.67, "charge": -0.55, "hydrogen_bonds_accepted": 1, "angle_from_the_leaving_atom": 64}], "other_changing_bonds": [{"atoms": "H5–O6", "length_ang": 1.754, "bond_order": 0.2}, {"atoms": "O6–O7", "length_ang": 1.688, "bond_order": 0.7}, {"atoms": "O7–H16", "length_ang": 1.247, "bond_order": 0.39}, {"atoms": "F8–H16", "length_ang": 1.109, "bond_order": 0.44}]}, {"point": "the products' complex", "molecules": "Si₂H₄OF₃⁻ + 4 H₂O", "free_energy_at_25_C_kJ_per_mol": {"ωB97M-V": -458.5, "PBE0-D3(BJ)": -448.4, "r²SCAN-D4": -459.4, "LC-ωPBE-D3(BJ)": -450.0, "CCSD(T)": -463.1, "ωB97M-V in C-PCM": -466.5}, "energy_without_thermal_terms_by_ωB97M-V_kJ_per_mol": -542.7, "centre": "Si2", "centre's_charge": 1.63, "centre's_neighbours": [{"atoms": "Si2–H5", "group": "H(O), which leaves", "length_ang": 2.302, "bond_order": 0, "charge": 0.38}, {"atoms": "Si2–F1", "group": "F", "length_ang": 1.655, "bond_order": 0.58, "charge": -0.61, "hydrogen_bonds_accepted": 0}, {"atoms": "Si2–F3", "group": "F", "length_ang": 1.723, "bond_order": 0.48, "charge": -0.66, "hydrogen_bonds_accepted": 0}, {"atoms": "Si2–Si4", "group": "SiH₃", "length_ang": 2.349, "bond_order": 0.88, "charge": 0.28}, {"atoms": "Si2–O6", "group": "OH", "length_ang": 1.671, "bond_order": 0.71, "charge": -0.9, "hydrogen_bonds_accepted": 1}, {"atoms": "Si2–F8", "group": "F", "length_ang": 1.756, "bond_order": 0.45, "charge": -0.64, "hydrogen_bonds_accepted": 1}]}], "barrier": {"at_25_C_kJ_per_mol": {"ωB97M-V": 84.1, "PBE0-D3(BJ)": 58.7, "r²SCAN-D4": 43.0, "LC-ωPBE-D3(BJ)": 102.2, "CCSD(T)": 74.0, "ωB97M-V in C-PCM": 79.2}, "range_over_the_methods_kJ_per_mol": 59.2, "that_range_as_percent_of_ωB97M-V's_barrier": 70, "by_ωB97M-V_it_runs": "from intermediate 2, a side well that is reached more easily than that top, to saddle 2", "its_parts_by_ωB97M-V_kJ_per_mol": {"energy_in_a_vacuum": 111.1, "the_continuum": -12.7, "zero_point_energy": -16.3, "thermal_enthalpy": -2.1, "minus_T_times_entropy": 4.2}, "the_same_rise_by_the_structures'_B3LYP-D4_kJ_per_mol": 56.9}, "rates": [{"celsius": 25, "barrier_by_ωB97M-V_kJ_per_mol": 84.1, "log10_of_the_rate_per_second_with_1_mol_per_L_of_etchant_with_its_parts_together": {"ωB97M-V": -1.9, "PBE0-D3(BJ)": 2.5, "r²SCAN-D4": 5.3, "LC-ωPBE-D3(BJ)": -5.1, "CCSD(T)": -0.2, "ωB97M-V in C-PCM": -1.1}}, {"celsius": 80, "barrier_by_ωB97M-V_kJ_per_mol": 93.1, "log10_of_the_rate_per_second_with_1_mol_per_L_of_etchant_with_its_parts_together": {"ωB97M-V": -0.9, "PBE0-D3(BJ)": 2.3, "r²SCAN-D4": 5.8, "LC-ωPBE-D3(BJ)": -4.2, "CCSD(T)": 0.0, "ωB97M-V in C-PCM": 0.5}}], "other_minima": [{"point": "intermediate 2", "what": "an adduct", "molecules": "Si₂H₄F₃⁻ + H₂O₂ + 3 H₂O", "free_energy_at_25_C_kJ_per_mol": {"ωB97M-V": -3.9, "PBE0-D3(BJ)": 0.2, "r²SCAN-D4": -7.0, "LC-ωPBE-D3(BJ)": 5.9, "CCSD(T)": 3.2, "ωB97M-V in C-PCM": -8.1}, "energy_without_thermal_terms_by_ωB97M-V_kJ_per_mol": -85.4, "centre": "Si2", "centre's_charge": 1.34, "centre's_neighbours": [{"atoms": "Si2–H5", "group": "H, which leaves", "length_ang": 1.48, "bond_order": 0.86, "charge": -0.22}, {"atoms": "Si2–F1", "group": "F", "length_ang": 1.664, "bond_order": 0.57, "charge": -0.59, "hydrogen_bonds_accepted": 1, "angle_from_the_leaving_atom": 115}, {"atoms": "Si2–F3", "group": "F", "length_ang": 1.725, "bond_order": 0.48, "charge": -0.66, "hydrogen_bonds_accepted": 0, "angle_from_the_leaving_atom": 92}, {"atoms": "Si2–Si4", "group": "SiH₃", "length_ang": 2.352, "bond_order": 0.92, "charge": 0.3, "angle_from_the_leaving_atom": 128}, {"atoms": "Si2–F8", "group": "F", "length_ang": 1.806, "bond_order": 0.41, "charge": -0.61, "hydrogen_bonds_accepted": 2, "angle_from_the_leaving_atom": 88}]}], "ways_into_side_wells": [{"from": "the reactants' complex", "to": "intermediate 2", "point": "held point 1", "what": "No lower saddle was found for this part, in which Si2–F8 forms. In its place this is the structure relaxed with Si2–F8 held apart, from which DFT falls to the bonded side when it's let go.", "force_left_on_that_bond_eV_per_ang": 0.13, "free_energy_at_25_C_kJ_per_mol": {"ωB97M-V": 45.1, "PBE0-D3(BJ)": 47.8, "r²SCAN-D4": 41.4, "LC-ωPBE-D3(BJ)": 50.7, "CCSD(T)": 55.4, "ωB97M-V in C-PCM": 37.2}, "energy_without_thermal_terms_by_ωB97M-V_kJ_per_mol": -33.8, "centre": "Si2", "centre's_charge": 1.31, "centre's_neighbours": [{"atoms": "Si2–H5", "group": "H, which leaves", "length_ang": 1.469, "bond_order": 0.88, "charge": -0.18}, {"atoms": "Si2–F1", "group": "F", "length_ang": 1.65, "bond_order": 0.57, "charge": -0.61, "hydrogen_bonds_accepted": 0, "angle_from_the_leaving_atom": 102}, {"atoms": "Si2–F3", "group": "F", "length_ang": 1.632, "bond_order": 0.6, "charge": -0.6, "hydrogen_bonds_accepted": 0, "angle_from_the_leaving_atom": 109}, {"atoms": "Si2–Si4", "group": "SiH₃", "length_ang": 2.338, "bond_order": 0.95, "charge": 0.35, "angle_from_the_leaving_atom": 126}, {"atoms": "Si2–F8", "group": "F", "length_ang": 3.276, "bond_order": 0, "charge": -0.71, "hydrogen_bonds_accepted": 2, "angle_from_the_leaving_atom": 68}]}], "net_reaction": {"about": "That bond's reaction with the neutral reagent, between separate molecules in the continuum with no explicit water, each at 1 mol/L but for water, which is pure. The path's own products may differ from these, as by taking up water. Against eight measured equilibria, ωB97M-V's net reactions are 28 kJ/mol (109%) too favourable for the four in which HF replaces a borate's OH, and 6 (47%) off on average for the rest.", "smiles": "F[SiH](F)[SiH3] + OO >> O + O[Si](F)(F)[SiH3]", "free_energy_at_25_C_kJ_per_mol": {"ωB97M-V": -455.0, "PBE0-D3(BJ)": -448.0, "r²SCAN-D4": -452.1, "LC-ωPBE-D3(BJ)": -455.2, "CCSD(T)": -466.6, "ωB97M-V in C-PCM": -452.8}, "energy_without_thermal_terms_by_ωB97M-V_kJ_per_mol": -470.7}, "starts_in_the_search": 8044, "series": ["Si–H, with F or SiH₃ on the centre, in which what changes is the number of SiH₃ groups on the centre", "Si(SiH₃)–H, with H or F on the centre, in which what changes is the number of F groups on the centre", "Si(SiH₃)F₂–H with each etchant"], "structures_ang": {"the separate cluster": ["F 0.744 1.172 1.769", "Si -0.167 1.025 0.436", "F 0.447 2.118 -0.592", "Si 0.087 -1.126 -0.465", "H -1.520 1.492 0.795", "H -0.664 -1.192 -1.743", "H 1.530 -1.375 -0.700", "H -0.457 -2.113 0.500"], "the reactants' complex": ["F 1.264 -2.816 1.047", "Si 1.167 -1.241 0.616", "F 2.233 -0.582 1.675", "Si 2.089 -0.999 -1.514", "H -0.137 -0.767 1.081", "O 1.002 1.543 -0.007", "O 0.099 2.042 -1.015", "F -1.743 0.289 -1.160", "O -2.646 0.828 1.205", "O -0.805 -2.115 -1.024", "O -0.433 2.067 2.188", "H 1.204 -0.252 -2.433", "H 3.396 -0.295 -1.418", "H 2.336 -2.351 -2.084", "H 0.540 1.801 0.842", "H -0.605 1.318 -1.086", "H -2.798 -0.013 1.661", "H -2.333 0.576 0.288", "H -1.209 -1.208 -1.144", "H -0.693 -2.469 -1.919", "H -1.279 1.639 1.890", "H -0.650 3.004 2.310"], "saddle 1": ["F -1.472 -0.282 2.338", "Si -0.600 0.870 1.585", "F -1.144 2.162 2.480", "Si 1.658 0.952 2.202", "H -1.138 1.255 0.269", "O -0.112 -0.858 0.213", "O 0.475 -2.065 0.719", "F 0.971 -0.356 -1.862", "O 1.592 2.189 -1.450", "O -2.601 -1.598 -0.920", "O -1.235 -0.872 -3.331", "H 1.753 0.784 3.677", "H 2.476 -0.102 1.548", "H 2.206 2.283 1.840", "H 0.396 -0.649 -0.718", "H 1.381 -1.794 0.965", "H 1.346 1.246 -1.620", "H 0.759 2.620 -1.210", "H -2.734 -2.552 -0.821", "H -1.770 -1.409 -0.435", "H -1.815 -1.161 -2.596", "H -0.389 -0.662 -2.873"], "intermediate 1": ["F 0.972 -1.090 0.747", "Si 0.880 -0.964 -0.919", "F 2.461 -1.653 -1.052", "Si -0.114 -2.826 -1.974", "H 1.371 0.319 -1.496", "O -1.811 -0.863 -0.353", "O -0.695 -0.057 -0.819", "F -1.479 2.013 2.590", "O -0.702 2.315 0.371", "O 1.977 2.782 0.348", "O -1.325 -0.703 2.330", "H -0.540 -3.853 -0.979", "H -1.307 -2.489 -2.799", "H 0.851 -3.512 -2.882", "H -1.727 -0.805 0.637", "H 0.262 2.551 0.376", "H -1.119 2.167 1.592", "H -0.739 1.421 -0.084", "H 2.316 2.167 -0.323", "H 2.249 3.659 0.034", "H -0.384 -0.834 2.117", "H -1.399 0.254 2.538"], "saddle 2": ["F 2.761 -1.951 -1.689", "Si 1.424 -1.384 -0.903", "F 1.850 -2.096 0.543", "Si -0.538 -2.592 -1.363", "H 1.158 -0.288 -2.023", "O 1.391 0.220 -0.360", "O 1.529 0.495 1.299", "F -0.460 -0.435 2.152", "O -2.527 0.557 0.759", "O -0.773 2.057 -0.785", "O 0.899 3.133 1.108", "H -1.716 -1.716 -1.110", "H -0.568 -2.968 -2.804", "H -0.706 -3.834 -0.558", "H -0.058 1.394 -0.858", "H 0.477 0.001 1.752", "H 1.373 1.481 1.276", "H -1.809 0.143 1.293", "H -2.858 -0.160 0.196", "H -1.471 1.578 -0.277", "H 0.188 2.915 0.455", "H 0.434 3.450 1.897"], "the products' complex": ["F -0.292 -0.693 -1.908", "Si -0.656 0.739 -1.162", "F 0.387 1.553 -2.267", "Si -2.429 2.081 -1.919", "H 0.091 0.859 1.013", "O 0.356 1.143 0.104", "O -0.654 -2.132 1.489", "F -1.736 -0.158 -0.108", "O 2.813 -0.061 -0.024", "O -0.152 0.293 2.685", "O 1.854 -2.594 0.427", "H -2.745 1.761 -3.342", "H -2.055 3.524 -1.886", "H -3.696 1.938 -1.151", "H -1.112 -1.571 0.830", "H 0.222 -2.334 1.078", "H 1.974 0.460 0.026", "H 3.361 0.268 0.705", "H -0.284 -0.651 2.420", "H 0.683 0.304 3.176", "H 2.239 -1.699 0.251", "H 1.830 -3.030 -0.438"], "intermediate 2": ["F 1.612 0.847 -0.164", "Si 1.760 -0.116 1.186", "F 3.422 0.323 1.337", "Si 2.373 -2.362 0.848", "H 1.416 0.550 2.461", "O -2.250 0.905 -2.036", "O -3.303 0.831 -1.051", "F 0.012 -0.526 0.998", "O -0.350 2.739 -1.005", "O -0.860 -1.300 -1.462", "O -1.823 1.544 1.109", "H 3.060 -2.887 2.063", "H 1.241 -3.278 0.545", "H 3.349 -2.461 -0.274", "H -1.756 0.045 -1.894", "H -2.833 1.093 -0.209", "H -0.985 2.160 -1.481", "H 0.400 2.151 -0.803", "H -1.399 -2.102 -1.380", "H -0.561 -1.098 -0.548", "H -1.295 2.172 0.571", "H -1.229 0.770 1.190"], "held point 1": ["F 1.046 0.664 -3.633", "Si 0.476 1.343 -2.241", "F 0.777 2.911 -2.574", "Si 1.905 0.502 -0.593", "H -0.968 1.098 -2.352", "O -2.385 -0.483 0.084", "O -1.881 0.459 1.056", "F -0.375 -1.545 -0.950", "O -0.689 -1.141 2.827", "O 0.563 -2.768 1.065", "O -0.444 2.441 -0.143", "H 2.973 1.526 -0.398", "H 2.568 -0.742 -1.058", "H 1.250 0.280 0.711", "H -1.541 -0.873 -0.351", "H -1.464 -0.124 1.758", "H -0.200 -1.782 2.242", "H -1.316 -1.682 3.330", "H 1.524 -2.650 1.080", "H 0.245 -2.296 0.230", "H -0.976 1.747 0.320", "H -1.087 3.116 -0.410"]}, "run_times": ["search by a learned potential (OrbMol-v2) plus a model of solvation, 3 runs (14 to 22 atoms): 145 to 1,415 s each on 16 vCPUs (AMD EPYC, Intel Xeon).", "convergence of saddles, with the descents to their ends, by B3LYP-D4 in C-PCM water, in PySCF, 3 runs (22 atoms): 442 to 804 s each on 8 vCPUs (AMD EPYC, Intel Xeon).", "relaxation of the lowest candidates by B3LYP-D4 in C-PCM water, in PySCF, 4 runs (22 atoms): 293 to 435 s each on 8 vCPUs (AMD EPYC, Intel Xeon).", "vibrations by B3LYP-D4 in C-PCM water, in PySCF, 7 runs (22 atoms): 556 to 961 s each on 16 vCPUs (AMD EPYC, Intel Xeon).", "def2-TZVPD single points in PySCF, in four functionals in SMD water, and in ωB97M-V also in C-PCM and a vacuum, 12 runs (3 to 22 atoms): 18 to 937 s each on 4 vCPUs (AMD EPYC).", "search by a learned potential (OrbMol-v2) plus a model of solvation, 4 runs (3 to 9 atoms): 10 to 184 s each on 4 vCPUs (AMD EPYC).", "relaxation of the lowest candidates by B3LYP-D4 in C-PCM water, in PySCF, 5 runs (3 to 14 atoms): 17 to 152 s each on 4 vCPUs (AMD EPYC).", "vibrations by B3LYP-D4 in C-PCM water, in PySCF, 5 runs (3 to 14 atoms): 7 to 247 s each on 4 vCPUs (AMD EPYC)."]}